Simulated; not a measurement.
{"material": "amorphous SiO₂/largely crystalline HfO₂ with an oxide layer of 75% Ce and 25% Ga", "family": "dipole layers between amorphous silica and largely crystalline hafnia", "design": {"dopant": "Ce", "codopant": "Ga", "share": 25}, "added_cations_1e14_per_cm2": {"Ce": 5.44, "Ga": 1.81}, "method": "Learned potentials made this structure. NEP89 quenched the two films, and PET-MAD relaxed them, and then, with every mass set to 25 u, melted the middle of the stack at 5000 K, held it at 3200 K for 4.5 ps, cooled it to 1400 K in 9 ps and then to 100 K, and relaxed it. r²SCAN at 500 eV (PAW, Γ point, dipole correction) then relaxed it for up to 12 steps, towards 0.12 eV/Å. Atoms tagged 0 stayed where the potentials put them, and those tagged 2 moved as one body. The undoped stacks' and crystalline oxides' values were calculated beforehand in the DFT code, with the same PAW files. A threshold shift is the vacuum step of a blank, which is the same stack with a layer of HfO₂, less this stack's.", "check_against_measurements": "This method missed its check: for six elements, differences between mean shifts were 0.32 V off, where 0.25 was allowed and predicting no change gives 0.44. That supports a large change's direction, and not its size. The other quantities are unchecked. No measured shift was compared for Ce. No measured shift was compared for Ga.", "limits": "There is no silicon channel, gate metal or fixed charge, and the layer was put at the interface by hand. The potentials have no explicit long-range electrostatics. PET-MAD's energies favour large dipoles more than r²SCAN's do, so it probably exaggerates differences between layers. The slab's free faces can set its gap. The melt's height is fixed by an assumed volume for each oxide, which the added thickness mostly repeats.", "note": "This is one small glass. Its step scatters from glass to glass by 0.6 to 1.2 V, depending on the layer, so only the mean of many is a prediction. A state's shares are as the DFT code divides it among the atoms, and another division would give other shares.", "zero_of_the_shifts": "The blank only adds HfO₂ to HfO₂, which should shift nothing, yet its vacuum step lies 0.26 ± 0.05 V from that of the stack with no layer, for an unknown cause. So the zero of these shifts is unsure by about that much, and those from the blank were mostly more negative than the measured ones.", "threshold_shift_of_all_cells_V": {"mean": -0.463, "standard_error": 0.065, "cells": 123, "mean_from_the_stack_with_no_layer": -0.201}, "r2SCAN": {"vacuum_step_hafnia_less_silica_eV": -1.695, "slab_gap_eV": 1.193, "highest_filled_state_shares": {"O": 0.89, "Si": 0.03, "Hf": 0.0, "Ce": 0.08, "Ga": 0.0}, "lowest_empty_state_shares": {"O": 0.03, "Si": 0.0, "Hf": 0.0, "Ce": 0.96, "Ga": 0.0}, "threshold_shift_V": -0.211, "largest_force_left_eV_per_angstrom": 0.256, "dopants": {"Ce": {"effective_coordination_number": 4.95, "oxygen_bond_angstrom": 2.238, "share_of_its_oxygens_on_Si": 0.52, "share_of_its_oxygens_on_Hf": 0.55}, "Ga": {"effective_coordination_number": 3.96, "oxygen_bond_angstrom": 1.851, "share_of_its_oxygens_on_Si": 0.22, "share_of_its_oxygens_on_Hf": 0.89}}, "Si_O_Si_bridges": 37, "oxygens_on_one_Si": 22, "O_O_bonds": 0}, "structure_from_the_learned_potentials": {"cell_angstrom": [10.5, 10.5, 30.0], "elements": "O O O O O Si O Si O O O O Si O Si O Si O Si O O O O Si O Si Si Si O Si O O O Si O Si Si O Si Si O O Si O O Si O Si O O O O O O O Si Si O O O O Si O O O O O O Si O O Si O Hf O O O O Hf Hf O O Hf O O Hf O O Hf O Hf O O O O O Hf O Hf O O O O O O O Hf O O O Hf Hf Hf O O Hf O Hf Hf O O O Hf Hf Hf O O O O O O Hf Hf Hf O O Hf O O O O O O Hf O O Ce O Ce O O O Ga O O O Ga O O Ce O O Ce Ce O O Ce", "tags": "00010111010101100110000000010110111000000010110111001100010111111011110112222121121122112121222212112222122121122112121222111122211211121111121211111111111111111111111", "positions_angstrom": [[1.98, 3.914, 8.22], [7.871, 2.614, 8.337], [5.545, 5.747, 6.842], [5.426, 4.603, 11.076], [4.013, 0.08, 6.261], [5.51, 1.209, 12.665], [4.135, 6.46, 9.57], [9.434, 5.039, 11.374], [9.98, 6.447, 5.46], [5.377, 8.499, 18.185], [4.756, 4.007, 8.609], [2.217, 8.503, 14.207], [0.583, 4.335, 8.949], [7.426, 9.678, 9.676], [3.21, 7.425, 14.779], [0.914, 9.46, 9.199], [7.845, 2.907, 6.722], [3.896, 1.253, 12.496], [2.281, 10.164, 9.717], [8.814, 4.104, 6.201], [8.344, 1.584, 5.887], [6.611, 7.559, 8.519], [1.002, 4.284, 5.806], [5.262, 9.753, 6.878], [1.362, 9.98, 6.685], [8.335, 0.04, 6.409], [10.143, 5.045, 6.3], [0.11, 8.755, 16.52], [5.351, 8.254, 6.254], [8.995, 3.083, 17.456], [6.315, 0.691, 11.361], [2.798, 0.661, 8.513], [10.181, 4.729, 12.762], [7.782, 0.05, 11.003], [0.04, 6.257, 18.575], [9.176, 7.733, 6.098], [5.084, 4.227, 7.04], [10.095, 8.07, 7.395], [2.203, 3.553, 6.632], [0.196, 9.522, 7.75], [6.27, 3.27, 6.472], [4.989, 9.603, 8.464], [2.276, 1.404, 12.305], [9.394, 0.018, 7.664], [8.744, 1.269, 10.522], [4.286, 4.857, 9.922], [2.123, 1.965, 6.326], [3.97, 7.589, 10.765], [1.372, 0.553, 13.393], [1.91, 0.637, 10.929], [6.756, 10.362, 6.749], [8.835, 9.25, 5.48], [3.116, 8.898, 10.291], [3.462, 1.721, 18.548], [10.26, 2.956, 9.122], [2.582, 0.539, 6.914], [6.294, 7.138, 6.971], [5.517, 8.255, 10.834], [7.734, 7.048, 6.29], [8.457, 9.576, 12.109], [8.487, 3.874, 10.713], [5.456, 4.214, 12.639], [6.492, 5.168, 13.473], [6.09, 2.722, 12.93], [2.654, 5.886, 14.672], [10.331, 5.324, 7.902], [2.903, 4.404, 10.592], [0.32, 5.136, 10.367], [8.786, 2.648, 9.686], [4.014, 4.209, 13.4], [3.7, 4.014, 6.223], [6.112, 8.809, 9.396], [2.381, 4.53, 17.385], [1.816, 7.42, 23.013], [5.313, 0.736, 24.54], [0.065, 1.05, 22.714], [5.312, 3.544, 24.478], [1.359, 8.892, 17.535], [8.816, 2.169, 23.008], [8.979, 6.461, 16.972], [7.356, 6.784, 18.204], [1.813, 0.737, 24.535], [3.757, 0.989, 20.397], [3.34, 6.861, 18.971], [5.317, 8.797, 24.486], [5.316, 7.421, 23.017], [5.036, 5.294, 16.351], [1.732, 6.746, 21.002], [3.566, 10.085, 24.112], [7.352, 6.36, 15.72], [0.067, 10.087, 24.11], [3.096, 9.771, 19.452], [3.565, 1.051, 22.72], [8.816, 5.984, 24.538], [5.311, 5.983, 24.54], [7.069, 8.829, 22.535], [7.32, 9.291, 17.987], [0.065, 6.303, 22.718], [2.722, 10.44, 17.555], [3.852, 10.401, 16.024], [1.814, 5.983, 24.533], [3.565, 6.304, 22.718], [1.812, 3.544, 24.473], [7.065, 6.304, 22.725], [10.196, 2.998, 18.515], [3.559, 3.573, 22.523], [0.063, 4.833, 24.102], [0.294, 7.136, 16.147], [0.065, 8.824, 22.532], [1.654, 4.445, 19.986], [1.661, 2.828, 18.759], [3.561, 4.834, 24.104], [5.314, 2.169, 23.011], [5.826, 4.875, 20.107], [9.17, 8.65, 17.313], [7.067, 10.087, 24.116], [1.284, 1.261, 17.26], [1.814, 2.168, 23.004], [7.215, 6.545, 20.22], [1.818, 8.795, 24.481], [8.814, 3.545, 24.476], [0.06, 3.575, 22.519], [5.586, 7.183, 16.58], [3.508, 4.133, 15.453], [0.015, 5.707, 20.542], [8.353, 1.805, 20.875], [7.063, 3.578, 22.525], [7.065, 1.054, 22.726], [8.817, 8.796, 24.49], [5.199, 10.022, 20.746], [7.5, 8.74, 19.919], [7.063, 4.834, 24.109], [7.106, 0.031, 20.755], [1.912, 6.495, 17.599], [9.021, 7.086, 20.965], [8.82, 0.738, 24.537], [7.179, 3.287, 20.124], [1.988, 1.925, 20.683], [5.269, 7.238, 20.88], [5.469, 2.091, 20.844], [7.111, 0.516, 18.806], [3.574, 8.827, 22.53], [5.162, 2.934, 15.58], [8.816, 7.423, 23.018], [7.508, 3.186, 18.122], [5.962, 0.194, 13.818], [0.338, 8.861, 13.053], [1.698, 2.882, 12.426], [6.797, 4.078, 15.491], [1.934, 2.953, 15.202], [9.026, 7.677, 13.962], [4.849, 7.832, 14.595], [5.218, 9.75, 15.097], [8.483, 6.357, 11.448], [9.079, 4.53, 16.641], [3.371, 7.455, 16.455], [4.418, 8.499, 19.772], [0.001, 9.831, 15.343], [6.61, 9.014, 16.076], [7.445, 7.445, 12.91], [9.012, 2.075, 16.183], [8.497, 4.813, 20.263], [3.6, 5.409, 20.541], [1.894, 5.074, 12.35], [3.506, 6.849, 12.09], [0.799, 7.279, 12.132], [0.459, 1.594, 15.139]]}, "structure_after_r2SCAN": {"cell_angstrom": [10.5, 10.5, 30.0], "elements": "O O O O O Si O Si O O O O Si O Si O Si O Si O O O O Si O Si Si Si O Si O O O Si O Si Si O Si Si O O Si O O Si O Si O O O O O O O Si Si O O O O Si O O O O O O Si O O Si O Hf O O O O Hf Hf O O Hf O O Hf O O Hf O Hf O O O O O Hf O Hf O O O O O O O Hf O O O Hf Hf Hf O O Hf O Hf Hf O O O Hf Hf Hf O O O O O O Hf Hf Hf O O Hf O O O O O O Hf O O Ce O Ce O O O Ga O O O Ga O O Ce O O Ce Ce O O Ce", "tags": "00010111010101100110000000010110111000000010110111001100010111111011110112222121121122112121222212112222122121122112121222111122211211121111121211111111111111111111111", "positions_angstrom": [[1.98, 3.914, 8.22], [7.871, 2.614, 8.337], [5.545, 5.747, 6.842], [5.497, 5.02, 10.935], [4.013, 0.08, 6.261], [5.577, 1.533, 12.351], [4.058, 6.596, 9.405], [9.444, 4.975, 11.438], [9.98, 6.447, 5.46], [5.553, 9.352, 17.916], [4.756, 4.007, 8.609], [2.569, 9.059, 13.818], [0.583, 4.335, 8.949], [7.489, 9.663, 9.627], [3.456, 7.969, 14.528], [0.914, 9.46, 9.199], [7.845, 2.907, 6.722], [3.971, 1.54, 12.14], [2.248, 10.208, 9.712], [8.814, 4.104, 6.201], [8.344, 1.584, 5.887], [6.611, 7.559, 8.519], [1.002, 4.284, 5.806], [5.262, 9.753, 6.878], [1.362, 9.98, 6.685], [8.335, 0.04, 6.409], [10.143, 5.045, 6.3], [0.312, 9.694, 16.375], [5.351, 8.254, 6.254], [9.274, 4.058, 17.153], [6.319, 0.811, 11.112], [2.798, 0.661, 8.513], [10.095, 4.528, 12.846], [7.773, 0.091, 10.924], [0.23, 7.257, 18.303], [9.176, 7.733, 6.098], [5.084, 4.227, 7.04], [10.095, 8.07, 7.395], [2.203, 3.553, 6.632], [0.196, 9.522, 7.75], [6.27, 3.27, 6.472], [4.989, 9.603, 8.464], [2.354, 1.594, 12.143], [9.394, 0.018, 7.664], [8.805, 1.279, 10.527], [4.293, 5.012, 9.824], [2.123, 1.965, 6.326], [3.986, 7.684, 10.646], [1.631, 0.933, 13.44], [1.816, 0.643, 10.944], [6.756, 10.362, 6.749], [8.835, 9.25, 5.48], [3.136, 9.009, 10.285], [3.675, 2.694, 18.241], [10.26, 2.956, 9.122], [2.582, 0.539, 6.914], [6.294, 7.138, 6.971], [5.533, 8.301, 10.79], [7.734, 7.048, 6.29], [8.335, 9.625, 12.112], [8.46, 3.898, 10.692], [5.522, 4.527, 12.468], [6.541, 5.451, 13.358], [6.146, 3.036, 12.508], [2.933, 6.445, 14.461], [10.331, 5.324, 7.902], [2.96, 4.556, 10.584], [0.307, 5.121, 10.409], [8.786, 2.66, 9.677], [4.091, 4.506, 13.241], [3.7, 4.014, 6.223], [6.146, 8.834, 9.363], [2.468, 5.264, 17.026], [2.04, 8.44, 22.691], [5.538, 1.757, 24.219], [0.29, 2.07, 22.392], [5.537, 4.564, 24.157], [1.527, 9.99, 17.365], [9.041, 3.19, 22.686], [9.091, 7.437, 16.301], [7.518, 7.646, 17.8], [2.038, 1.757, 24.214], [3.978, 1.984, 20.091], [3.607, 7.702, 18.642], [5.541, 9.817, 24.165], [5.541, 8.441, 22.696], [5.122, 5.872, 16.261], [1.977, 7.716, 20.689], [3.791, 11.106, 23.79], [7.287, 6.864, 15.404], [0.292, 11.108, 23.788], [3.326, 10.771, 19.142], [3.789, 2.071, 22.399], [9.04, 7.004, 24.216], [5.535, 7.003, 24.219], [7.294, 9.849, 22.214], [7.476, 10.123, 17.661], [0.29, 7.323, 22.397], [2.912, 11.442, 17.211], [4.089, 11.032, 15.787], [2.038, 7.004, 24.212], [3.789, 7.324, 22.396], [2.036, 4.564, 24.152], [7.289, 7.325, 22.404], [10.374, 3.805, 18.281], [3.783, 4.594, 22.202], [0.287, 5.853, 23.781], [0.658, 8.112, 15.916], [0.289, 9.844, 22.211], [1.906, 5.519, 19.484], [1.843, 3.752, 18.423], [3.786, 5.854, 23.783], [5.538, 3.189, 22.69], [6.044, 5.866, 19.752], [9.352, 9.462, 17.096], [7.291, 11.107, 23.795], [1.614, 2.376, 16.712], [2.038, 3.189, 22.683], [7.443, 7.518, 19.849], [2.043, 9.815, 24.16], [9.038, 4.565, 24.155], [0.285, 4.595, 22.198], [5.687, 7.805, 16.474], [3.619, 4.723, 15.302], [0.21, 6.711, 20.216], [8.558, 2.785, 20.537], [7.288, 4.598, 22.204], [7.29, 2.075, 22.405], [9.041, 9.816, 24.168], [5.439, 11.024, 20.445], [7.688, 9.649, 19.594], [7.288, 5.854, 23.788], [7.344, 0.978, 20.405], [2.046, 7.218, 17.407], [9.235, 8.074, 20.642], [9.044, 1.758, 24.216], [7.398, 4.281, 19.832], [2.233, 2.977, 20.395], [5.479, 8.218, 20.57], [5.665, 3.12, 20.522], [7.301, 1.39, 18.446], [3.798, 9.847, 22.209], [5.263, 3.482, 15.449], [9.041, 8.443, 22.696], [7.75, 4.156, 17.804], [6.103, 0.725, 13.618], [0.518, 9.171, 13.185], [1.649, 3.023, 12.218], [6.894, 4.61, 15.5], [1.832, 4.058, 14.619], [9.162, 8.019, 14.306], [5.085, 8.331, 14.351], [5.378, 10.244, 14.857], [8.609, 6.378, 11.628], [9.437, 5.519, 16.42], [3.525, 8.135, 16.19], [4.62, 9.494, 19.493], [0.055, 10.669, 15.135], [6.813, 9.528, 15.792], [7.577, 7.598, 12.992], [9.152, 3.083, 15.854], [8.722, 5.783, 19.964], [3.833, 6.371, 20.269], [1.964, 5.293, 12.356], [3.486, 6.97, 11.963], [0.748, 7.42, 12.448], [0.489, 2.546, 14.491]]}, "run_times": ["melt and quench of 2 cells with the learned potential PET-MAD, 64 runs (167 atoms): 2,063 to 5,001 s each on 4 vCPUs (AMD EPYC, Intel Xeon).", "r²SCAN relaxation, 128 runs (167 atoms): 434 to 13,799 s each on 16 vCPUs (AMD EPYC, Intel Xeon).", "HSE06 single point, 4 runs (167 atoms): 563 to 1,136 s each on 16 vCPUs (AMD EPYC, Intel Xeon)."]}